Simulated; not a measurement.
{"formula": "RhIrZn6", "space_group": "Pmm2", "property": "relaxed structure and formation energy", "method": {"name": "r²SCAN", "program": "dft", "known_error": "On alloys and other crystals with few anions or none in our tests, it missed measured formation enthalpies by 0.05 eV per atom and volumes by 1.5% on average. Its competing phases and elements may have used any of our builds. Put on one zero, their energies agreed within 0.13 meV per atom in nine of ten, but about one magnetic run in fifty ended in another state."}, "notes": ["A learned potential took the relaxation's first steps, and DFT finished it. No distortion of lower symmetry was looked for, except any that an order of spins or orbitals brings, so the crystal may be unstable against one.", "The values with spin–orbit coupling rest on a further run, with no atom moved. All the others leave it out.", "The hull is built from a list of measured and predicted phases of these elements, in the same method. Most of those were relaxed by a learned potential and then loosely by DFT, which in a few left the potential's cell as it was.", "In our tests the cohesive energies of 22 transition metals missed by 0.4 eV per atom on average, and a compound carries its elements' errors in proportion.", "The states at the Fermi level are averaged over about 0.1 eV.", "A label such as Zn1 counts that element's sites, in the structure's order.", "The formation energy is relative to fcc Rh, fcc Ir and hcp Zn.", "Our list of phases has no other structure of this formula, so none was compared."], "structure": {"cell": {"a": 4.271, "b": 5.272, "c": 4.821}, "sites": [["Rh", "1a", 0, 0, 0], ["Ir", "1d", 0.5, 0.5, 0.3338], ["Zn", "1b", 0, 0.5, 0.0263], ["Zn", "1c", 0.5, 0, 0.3099], ["Zn", "2g", 0, 0.2449, 0.5098], ["Zn", "2h", 0.5, 0.2548, 0.828]], "relaxed_in": "r²SCAN", "before_relaxation": {"source": "a calculated one from the Open Quantum Materials Database", "space_group": "Pmm2", "cell": {"a": 4.323, "b": 5.326, "c": 4.858}, "sites": [["Rh", "1a", 0, 0, 0], ["Ir", "1d", 0.5, 0.5, 0.3359], ["Zn", "1b", 0, 0.5, 0.0271], ["Zn", "1c", 0.5, 0, 0.3106], ["Zn", "2g", 0, 0.2448, 0.5098], ["Zn", "2h", 0.5, 0.2547, 0.8293]]}}, "values": {"formation_energy_eV_per_atom": -0.314, "energy_above_hull_meV_per_atom": 17, "cohesive_energy_eV_per_atom": 2.99, "band_gap_eV": 0.0, "states_at_fermi_level_per_eV_per_atom": 0.35, "unenhanced_sommerfeld_coefficient_mJ_per_K2_per_mol_of_atoms": 0.83, "density_g_per_cm3": 10.51, "volume_Å3_per_atom": 13.57, "magnetic_order": "none", "formation_energy_with_spin_orbit_eV_per_atom": -0.308, "band_gap_with_spin_orbit_eV": 0.0, "states_at_fermi_level_with_spin_orbit_per_eV_per_atom": 0.36, "dimensions_of_bonding": 3, "is_polar": true, "nearest_neighbours_Å": {"Zn–Zn": 2.58, "Ir–Zn": 2.6, "Rh–Zn": 2.61}, "neighbours": {"Rh": "12 Zn at 2.61 to 2.78 Å [anticuboctahedron]", "Ir": "12 Zn at 2.60 to 2.76 Å [anticuboctahedron]", "Zn1": "2 Ir at 2.60 Å, 2 Rh at 2.64 Å and 8 Zn (4 at 2.67, 2 at 2.69 and 2 at 2.83 Å) [anticuboctahedron]", "Zn2": "2 Rh at 2.61 Å, 2 Ir at 2.64 Å and 8 Zn (6 at 2.68 and 2 at 2.84 Å) [anticuboctahedron]", "Zn3": "8 Zn at 2.58 to 2.83 Å, 2 Ir at 2.66 Å and 2 Rh at 2.69 and 2.78 Å [anticuboctahedron]", "Zn4": "8 Zn at 2.59 to 2.84 Å, 2 Rh at 2.66 Å and 2 Ir at 2.71 and 2.76 Å [anticuboctahedron]"}, "shortest_distances_of_other_pairs_Å": {"Rh–Ir": 3.76}, "lowest_mixture_of_other_formulas": [{"formula": "RhZn3", "space_group": "I4/mmm", "share_of_atoms": 0.5, "formation_energy_eV_per_atom": -0.386, "structure_is_from": "Alexandria"}, {"formula": "Ir3Zn10", "space_group": "Cm", "share_of_atoms": 0.375, "formation_energy_eV_per_atom": -0.266, "structure_is_by_analogy": true}, {"formula": "Ir4Zn9", "space_group": "I4/mmm", "share_of_atoms": 0.125, "formation_energy_eV_per_atom": -0.305, "structure_is_from": "our own calculations"}], "energy_above_that_mixture_meV_per_atom": 17}, "notes_on_the_results": {"notes": ["No lower state came from starting with parallel or opposed spins."]}, "run_times": {"relaxation_and_ground_state": ["The learned potential PET-MAD, first guess at the structure, which DFT may not use (8 atoms): 12 s on 4 vCPUs (Intel Xeon).", "r²SCAN single point, 9 runs (8 atoms): from 12 s (300 k-points, light settings) to 28 s (784 k-points) on 4 vCPUs (AMD EPYC), summing to 2.6 min.", "r²SCAN single point, 4 runs (16 atoms, spin-polarised, light settings): from 10 s (168 k-points) to 16 s (160 k-points) on 16 vCPUs (AMD EPYC), summing to 56 s.", "r²SCAN relaxation (8 atoms, 360 k-points, 5 steps): 8 s on 16 vCPUs (AMD EPYC).", "r²SCAN single point with band energies (8 atoms, 420 k-points, bands at 355 k-points): 10 s on 16 vCPUs (AMD EPYC).", "r²SCAN single point with density of states (8 atoms, 216 k-points, 1,728-point k-mesh for the density of states): 14 s on 16 vCPUs (AMD EPYC).", "r²SCAN+SOC single point with density of states (8 atoms, 216 k-points, 1,728-point k-mesh for the density of states): 34 s on 16 vCPUs (AMD EPYC).", "Together these used 44 vCPU-minutes."]}}